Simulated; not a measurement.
{"formula": "Rb2Ni(SeO4)2·6H2O", "space_group": "P2_1/c", "property": "magnetic ordering temperature, exchange couplings and magnons", "method": {"name": "r²SCAN+U (U = 2.4 eV on Ni) fit to collinear orders' energies, with a classical Monte Carlo", "program": "The DFT code and UppASD 6.0.2", "known_error": "On oxides and fluorides with a U it was mostly too low, and came within a quarter of the measured ordering temperature for 7 of 9 in our first test but only 1 of 11 in a second, where it gave 0.1 to 2 times the measured one, and it was far too high for a ferromagnetic iodide."}, "notes": ["These values belong to the calculated collinear order, which may well not be the real one, and another order would have others.", "The couplings are from the energies of collinear orders, with the relaxed crystal held. 13 runs were made, in cells of up to 124 atoms. The k-meshes have 6 to 12 points.", "The remaining notes are on the crystal's structure and ground state.", "In our tests on oxides of divalent Mn or Ni, the gap in r²SCAN with a U was mostly too narrow, by up to 1.8 eV.", "r²SCAN+U can choose the wrong magnetic order, or give one to a crystal that really has none."], "caution": "The crystal's structure or ground state is in some doubt; see the notes after the results.", "structure": {"cell": {"a": 6.348, "b": 12.548, "c": 9.255, "beta": 105.22}, "sites": [["Rb", "4e", 0.343, 0.1553, 0.6359], ["Ni", "2a", 0, 0, 0], ["H", "4e", 0.0018, 0.6821, 0.6432], ["H", "4e", 0.0715, 0.5932, 0.7659], ["H", "4e", 0.0911, 0.1246, 0.2401], ["H", "4e", 0.3121, 0.0883, 0.2051], ["H", "4e", 0.3355, 0.5543, 0.4052], ["H", "4e", 0.3227, 0.6379, 0.5269], ["Se", "4e", 0.2693, 0.6369, 0.0945], ["O", "4e", 0.0269, 0.1078, 0.8339], ["O", "4e", 0.0378, 0.6802, 0.124], ["O", "4e", 0.1606, 0.1104, 0.1592], ["O", "4e", 0.2233, 0.5643, 0.9417], ["O", "4e", 0.294, 0.5625, 0.4995], ["O", "4e", 0.4029, 0.5627, 0.2364], ["O", "4e", 0.4252, 0.7395, 0.0811]], "relaxed_in": "r²SCAN+U (U = 2.4 eV on Ni)", "starting_structure": "a measured one from the Crystallography Open Database"}, "values": {"curie_temperature_K": null}, "ground_state": {"method": "r²SCAN+U", "program": "dft", "energy_above_hull_meV_per_atom": 0, "magnetic_order": "ferromagnetic", "kind_of_order_is_decided_in_this_method": false}, "notes_on_the_results": {"notes": ["They are fitted to E = −Σ J e·e over pairs of unit vectors, so a positive J favours parallel spins. There are 4 couplings, out to 9.3 Å, which take in those of longer bonds. The fit misses the energies by 0.00 meV per spin, where those energies span 0.01 meV per spin. The spins are Ni 2.0 μB, by the orders' net moments.", "No coupling reaches 0.01 meV, so its spins are as good as free, and there are no values.", "The remaining notes are on the crystal's structure and ground state.", "The magnetic order is undecided, since the lowest states are too close to rank with confidence."]}, "run_times": {"this_property": ["r²SCAN+U single point, 13 runs (spin-polarised): from 18 s (62 atoms, 12 k-points) to 45 s (124 atoms, 9 k-points) on 16 vCPUs (AMD EPYC), summing to 7.0 min."]}}